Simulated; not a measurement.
{"formula": "AgV3O8", "space_group": "P2_1/m", "property": "Seebeck coefficient against doping and temperature", "of": {"carriers": "electrons"}, "method": {"name": "Boltzmann equation at a constant relaxation time, on r²SCAN's bands with spin–orbit coupling", "program": "The DFT code and BoltzTraP2 26.3.1", "known_error": "In our tests on 18 doped crystals with gaps under 1 eV in r²SCAN, it missed 76 measured coefficients by 24 μV/K in the median, and nine in ten by under 100. Our checks add no k-points between the lines that a note describes, so a value can occasionally be off by several times what they show, above all where many bands cross near an edge, as in a supercell."}, "notes": ["Each mass is that of one parabolic band with as many electrons and the same conductivity or Seebeck coefficient. Those are of the electrons alone, and count the undoped crystal's own among them.", "While one sign of carrier conducts, the coefficient depends on how the relaxation time changes with energy, and not on its length. The second set of values has scattering in proportion to the density of states, which in doped crystals missed measurements by more, nearly always falling short, and sometimes had the wrong sign.", "The highest power factor is sought among the dopings of 10¹⁷ to 10²¹ per cm³ that give the coefficient the carriers' own sign, and leave the Fermi level within 0.5 eV of the gap.", "Doping only moves the Fermi level in the static crystal's bands, which is crude at 10²¹ per cm³. Phonon drag and polarons are left out, and whether the crystal can be so doped or so heated isn't calculated.", "The remaining notes are on the crystal's structure and ground state.", "r²SCAN puts Cu's and Ag's filled d levels too high, so such a compound's gap is typically 0.8 to 1.5 eV too narrow, and can close."], "caution": "Some of these results are doubtful; see the notes after them.", "values": {"net_doping_per_cm3": [1e+18, 1e+19, 1e+20, 1e+21], "seebeck_coefficient_microvolt_per_K": {"300 K": [-686, -487, -290, -105], "600 K": [-722, -544, -346, -146], "900 K": [-438, -494, -368, -167]}, "seebeck_coefficient_with_scattering_by_density_of_states_microvolt_per_K": {"300 K": [-668, -470, -276, -117], "600 K": [-750, -560, -363, -173], "900 K": [-583, -557, -393, -193]}, "seebeck_coefficient_by_axis_microvolt_per_K": {"best conducting": {"300 K": [-691, -493, -296, -108], "600 K": [-741, -548, -349, -149], "900 K": [-579, -540, -371, -168]}, "second": {"300 K": [-614, -416, -218, -29], "600 K": [-554, -462, -263, -49], "900 K": [624, null, -274, -67]}, "third": {"300 K": [-638, -440, -244, -59], "600 K": [415, -454, -285, -73], "900 K": [191, 589, -139, -86]}}, "conductivity_over_relaxation_time_1e18_per_ohm_m_s": {"300 K": [0.01, 0.1, 1.0, 9.2], "600 K": [0.0096, 0.091, 0.9, 8.6], "900 K": [0.068, 0.12, 0.85, 8.1]}, "conductivity_over_relaxation_time_by_axis_1e18_per_ohm_m_s": {"best conducting": {"300 K": [0.028, 0.28, 2.8, 26], "600 K": [0.027, 0.26, 2.6, 25], "900 K": [0.17, 0.33, 2.5, 24]}, "second": {"300 K": [0.0021, 0.021, 0.19, 0.91], "600 K": [0.0012, 0.01, 0.098, 0.58], "900 K": [0.017, 0.012, 0.063, 0.4]}, "third": {"300 K": [0.00018, 0.0018, 0.017, 0.1], "600 K": [0.00029, 0.0011, 0.01, 0.07], "900 K": [0.011, 0.0096, 0.0081, 0.051]}}, "undoped_seebeck_coefficient_microvolt_per_K": {"600 K": -542, "900 K": -421}, "undoped_seebeck_coefficient_with_scattering_by_density_of_states_microvolt_per_K": {"600 K": -796, "900 K": -583}, "undoped_seebeck_coefficient_by_axis_microvolt_per_K": {"best conducting": {"600 K": -844, "900 K": -582}, "second": {"600 K": 885, "900 K": 623}, "third": {"600 K": 246, "900 K": 228}}, "undoped_conductivity_over_relaxation_time_1e18_per_ohm_m_s": {"600 K": 0.0024, "900 K": 0.064}, "undoped_conductivity_over_relaxation_time_by_axis_1e18_per_ohm_m_s": {"best conducting": {"600 K": 0.0057, "900 K": 0.16}, "second": {"600 K": 0.00091, "900 K": 0.018}, "third": {"600 K": 0.00055, "900 K": 0.011}}, "undoped_carriers_of_each_sign_per_cm3": {"600 K": 2.2e+17, "900 K": 6.5e+18}, "fermi_level_above_the_conduction_band_bottom_eV": {"300 K": [-0.15, -0.09, -0.03, 0.06], "600 K": [-0.34, -0.22, -0.1, 0.05], "900 K": [-0.4, -0.35, -0.19, 0.02]}, "conductivity_mass_in_electron_masses": {"300 K": [2.8, 2.8, 2.8, 3.1], "600 K": [3.1, 3.1, 3.1, 3.3], "900 K": [3.3, 3.3, 3.3, 3.5]}, "seebeck_mass_in_electron_masses": {"300 K": [4.4, 4.4, 4.4, 3.8], "600 K": [3.4, 3.4, 3.4, 2.9], "900 K": [2.8, 2.8, 2.7, 2.4]}, "highest_power_factor_over_relaxation_time_1e10_W_per_m_K2_s": {"300 K": 12, "600 K": 19, "900 K": 23}, "doping_at_that_power_factor_per_cm3": {"300 K": 4e+20, "600 K": 7e+20, "900 K": 8e+20}, "seebeck_coefficient_at_that_power_factor_microvolt_per_K": {"300 K": -167, "600 K": -183, "900 K": -188}, "gap_of_these_bands_eV": 0.91}, "structure": {"cell": {"a": 7.245, "b": 3.559, "c": 12.131, "beta": 107.24}, "sites": [["Ag", "2e", 0.1879, 0.25, 0.184], ["V", "2e", 0.6839, 0.25, 0.042], ["V", "2e", 0.7395, 0.25, 0.3078], ["V", "2e", 0.8819, 0.25, 0.5766], ["O", "2e", 0.0456, 0.25, 0.4293], ["O", "2e", 0.1772, 0.25, 0.6742], ["O", "2e", 0.3983, 0.25, 0.9592], ["O", "2e", 0.524, 0.25, 0.2218], ["O", "2e", 0.6914, 0.25, 0.4484], ["O", "2e", 0.7823, 0.25, 0.6794], ["O", "2e", 0.8024, 0.25, 0.9473], ["O", "2e", 0.855, 0.25, 0.1752]], "relaxed_in": "r²SCAN", "starting_structure": "a calculated one from the Materials Project"}, "ground_state": {"method": "r²SCAN", "program": "dft", "energy_above_hull_meV_per_atom": 0, "magnetic_order": "none"}, "notes_on_the_results": {"notes": ["The undoped crystal's own electrons and holes change the coefficient by 10 μV/K or more up to 10¹⁸ per cm³ at 600 K and up to 10¹⁹ at 900 K, and the second set's often at heavier doping and lower temperature too. Those values hang on the gap, and on giving electrons and holes the same relaxation time. r²SCAN usually makes a gap too narrow. HSE06 gives these bands a gap of 2.04 eV.", "The bands have a gap of 0.91 eV, against a gap of 0.94 eV without spin–orbit coupling.", "Within 0.3 eV of their bottom, the conduction bands have minima at the zone-boundary point k = (0, 0, 0.5) (one valley) and at the zone-boundary point k = (0.5, 0, −0.5) (one valley, 0.05 eV higher). Here k is in the reciprocal axes of the conventional cell. Valleys with a barrier of under 15 meV between them count as one. Where two bands cross, the interpolation can make the crossing look like a valley.", "The sums count the calculated bands' states within 1.2 eV of the band edges, with BoltzTraP2's limit on the Fermi function's argument (fd._FD_XMAX) set to 60. For the second set, our script finds the mean squared velocity at each energy in bins of 0.005 meV, on up to eight randomly shifted k-meshes.", "BoltzTraP2 interpolated the bands from 574 k-points that symmetry leaves distinct, and misses further points near the edges by about 1 meV. The crystal's lattice planes lie up to 11.6 Å apart, so each k-point near a band edge was put on a line of 16 across the zone, at right angles to those planes. As a check, the sums were repeated with lines of half as many, and with a Fourier series that is smoother from one line to the next, each time with other random shifts. That changes the given tables of Seebeck coefficients and conductivities by 5% or less, with a coefficient's size taken as at least 86 μV/K and at most 500. Any that it changes by over 5%, or doesn't give, is null, as is an axis's coefficient wherever its conductivity is. So is any mass or power factor that rests on one, or itself changes by over 10%, or whose best doping isn't settled.", "The undoped values hang on the gap, and the coefficient above all on the assumption that electrons and holes have the same relaxation time. At 300 K so few carriers cross the gap that they aren't given.", "The values without an axis are for grains of all orientations side by side. In so low a symmetry the axes are the conductivity's principal ones, which are found anew at each doping and temperature. It can conduct under 5% as well along the second and along the third as it does at best, so the coefficient there is of little use, and a few carriers of the other sign can set it."]}, "run_times": {"this_property": ["r²SCAN+SOC single point with band energies, 2 runs (24 atoms, 60 k-points): 24 s (bands at 44 k-points) and 38 s (bands at 118 k-points) on 16 vCPUs (AMD EPYC).", "r²SCAN+SOC single point with band energies, 3 runs (24 atoms, 60 k-points): from 69 s (bands at 153 k-points) to 2.3 min (bands at 152 k-points) on 16 vCPUs (Intel Xeon), summing to 5.4 min.", "BoltzTraP2, band interpolation and Boltzmann transport, 3 runs (24 atoms, 12 bands): from 16 s (294 irreducible k-points) to 30 s (574 irreducible k-points) on 4 vCPUs (AMD EPYC), summing to 68 s.", "BoltzTraP2, band interpolation and search for valleys (24 atoms, 12 bands, 122 irreducible k-points): 2 s on 4 vCPUs (Intel Xeon).", "Together these used 1.8 vCPU-hours."]}}